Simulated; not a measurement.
{"series": "Crystals in I4/mmm with 1 Ca, 2 Ge and 2 X in the primitive cell (further candidates)", "what_changes": "the element X, and at times its site or the structure's type", "about": "These values are gathered from the members' own records, and the series may have further members that aren't given here. A pair of members is compared in the methods that have both. The methods disagree on it if two put it in opposite orders, each by more than any stated margin, and it's otherwise too close to tell if one is within that margin. Signs are counted likewise. A percentage is null where the mean size is within the margin. Agreement between methods doesn't show that they're right.", "quantities": [{"quantity": "the mean ρλ at 295 K, in 1e-16 Ω m²", "methods_and_checks": ["Plane-wave PAW DFT, on perfect crystals, each at its functional's own 0 K lattice."], "members": [{"member": "CaNi2Ge2 (space group I4/mmm)", "note": "In HSE06 the program warned of a possible lower state, with a gap or unpaired spins, though true metals can get that warning too. A search of the primitive cell found one 46 meV an atom lower, with moments of up to 0.64 µB. All other HSE06 values here are of the higher state. In HSE06 the lower one's mean ρλ is 13.1e-16 Ω m², or 1.35 times the higher one's. Hybrids tend to overstate metals' magnetism, and no finer mesh was tried, so the real crystal may have no such state.", "r²SCAN": 9.8, "PBEsol": 9.63, "RPBE": 10.1, "r²SCAN with spin–orbit coupling": 9.84, "LAK": 9.78, "TASK": 9.9, "HSE06": 9.68}, {"member": "CaCu2Ge2 (space group I4/mmm)", "note": "In HSE06 the program warned of a possible lower state, with a gap or unpaired spins, though true metals can get that warning too. A search of the primitive cell found none.", "r²SCAN": 12.5, "PBEsol": 12.2, "RPBE": 12.8, "r²SCAN with spin–orbit coupling": 12.5, "LAK": 12.6, "TASK": 12.7, "HSE06": 12.5}, {"member": "CaRh2Ge2 (space group I4/mmm)", "note": "In HSE06 the program warned of a possible lower state, with a gap or unpaired spins, though true metals can get that warning too. A search of the primitive cell found none.", "r²SCAN": 18.4, "PBEsol": 17.9, "RPBE": 18.6, "r²SCAN with spin–orbit coupling": 18.5, "LAK": 18.4, "TASK": 18.2, "HSE06": 18.6}, {"member": "CaAg2Ge2 (space group I4/mmm)", "note": "In HSE06 the program warned of a possible lower state, with a gap or unpaired spins, though true metals can get that warning too. A search of the primitive cell found none.", "r²SCAN": 15.7, "PBEsol": 15.1, "RPBE": 15.9, "r²SCAN with spin–orbit coupling": 15.6, "LAK": 15.9, "TASK": 15.9, "HSE06": 15.7}], "agreement": {"margin": 0.05, "all methods": {"on_each_member's_sign": {"agree": 4, "disagree": 0}, "on_each_pair's_order": {"agree": 6, "disagree": 0}}, "PBEsol against r²SCAN": {"on_each_member's_sign": {"agree": 4, "disagree": 0}, "on_each_pair's_order": {"agree": 6, "disagree": 0}, "mean_difference": -0.393, "mean_absolute_difference_as_percent_of_the_mean_size": 2.8, "mean_absolute_difference_in_changes_between_members_as_percent_of_their_mean_size": 5.1}, "RPBE against r²SCAN": {"on_each_member's_sign": {"agree": 4, "disagree": 0}, "on_each_pair's_order": {"agree": 6, "disagree": 0}, "mean_difference": 0.25, "mean_absolute_difference_as_percent_of_the_mean_size": 1.8, "mean_absolute_difference_in_changes_between_members_as_percent_of_their_mean_size": 1.4}, "r²SCAN with spin–orbit coupling against r²SCAN": {"on_each_member's_sign": {"agree": 4, "disagree": 0}, "on_each_pair's_order": {"agree": 6, "disagree": 0}, "mean_difference": 0.01, "mean_absolute_difference_as_percent_of_the_mean_size": 0.4, "mean_absolute_difference_in_changes_between_members_as_percent_of_their_mean_size": 2.2}, "LAK against r²SCAN": {"on_each_member's_sign": {"agree": 4, "disagree": 0}, "on_each_pair's_order": {"agree": 6, "disagree": 0}, "mean_difference": 0.07, "mean_absolute_difference_as_percent_of_the_mean_size": 0.6, "mean_absolute_difference_in_changes_between_members_as_percent_of_their_mean_size": 2.6}, "TASK against r²SCAN": {"on_each_member's_sign": {"agree": 4, "disagree": 0}, "on_each_pair's_order": {"agree": 6, "disagree": 0}, "mean_difference": 0.075, "mean_absolute_difference_as_percent_of_the_mean_size": 1.2, "mean_absolute_difference_in_changes_between_members_as_percent_of_their_mean_size": 4.5}, "HSE06 against r²SCAN": {"on_each_member's_sign": {"agree": 4, "disagree": 0}, "on_each_pair's_order": {"agree": 6, "disagree": 0}, "mean_difference": 0.02, "mean_absolute_difference_as_percent_of_the_mean_size": 0.6, "mean_absolute_difference_in_changes_between_members_as_percent_of_their_mean_size": 3.3}}}, {"quantity": "the bulk's mean phonon-limited resistivity at 295 K, in µΩ cm", "methods_and_checks": ["Plane-wave PAW DFT, on perfect crystals, each at its functional's own 0 K lattice. The linearised Boltzmann equation was solved with harmonic phonons and their couplings from density-functional perturbation theory. It leaves out thermal expansion, anharmonicity, defects, and scattering by other electrons or by spins. A mean resistivity is that of the mean conductivity. A mean free path is the Fermi surface's ρλ over the resistivity, unless it's weighted by the current. This method missed its lab check. At room temperature the main method differed from the measured phonon-limited resistivities of 10 compounds by a factor of 1.6 on average (7 too low). Studies of one compound can differ by 70%. It differed from 16 less certain values, most of which include defects' resistance, by a factor of 1.9 on average (15 too low)."], "members": [{"member": "CaNi2Ge2 (space group I4/mmm)", "r²SCAN": 18.3, "PBEsol": 17.4, "RPBE": 20.5}, {"member": "CaCu2Ge2 (space group I4/mmm)", "r²SCAN": 9.75, "PBEsol": 9.67, "RPBE": 11.0}, {"member": "CaRh2Ge2 (space group I4/mmm)", "r²SCAN": 12.9, "PBEsol": 13.0, "RPBE": 14.6, "r²SCAN with spin–orbit coupling": 13.1}, {"member": "CaAg2Ge2 (space group I4/mmm)", "r²SCAN": 11.4, "PBEsol": 10.6, "RPBE": 13.6, "r²SCAN with spin–orbit coupling": 11.5}], "agreement": {"margin": 0.05, "all methods": {"on_each_member's_sign": {"agree": 4, "disagree": 0}, "on_each_pair's_order": {"agree": 6, "disagree": 0}}, "PBEsol against r²SCAN": {"on_each_member's_sign": {"agree": 4, "disagree": 0}, "on_each_pair's_order": {"agree": 6, "disagree": 0}, "mean_difference": -0.42, "mean_absolute_difference_as_percent_of_the_mean_size": 3.6, "mean_absolute_difference_in_changes_between_members_as_percent_of_their_mean_size": 13.7}, "RPBE against r²SCAN": {"on_each_member's_sign": {"agree": 4, "disagree": 0}, "on_each_pair's_order": {"agree": 6, "disagree": 0}, "mean_difference": 1.84, "mean_absolute_difference_as_percent_of_the_mean_size": 14.0, "mean_absolute_difference_in_changes_between_members_as_percent_of_their_mean_size": 12.3}, "r²SCAN with spin–orbit coupling against r²SCAN": {"on_each_member's_sign": {"agree": 2, "disagree": 0}, "on_each_pair's_order": {"agree": 1, "disagree": 0}, "mean_difference": 0.15, "mean_absolute_difference_as_percent_of_the_mean_size": 1.2, "mean_absolute_difference_in_changes_between_members_as_percent_of_their_mean_size": 6.7}}}, {"quantity": "the mean resistivity of a 10 nm square line with diffuse walls at 295 K, in µΩ cm", "methods_and_checks": ["Plane-wave PAW DFT, on perfect crystals, each at its functional's own 0 K lattice. Each film or square line is a flawless single crystal at 295 K, with the bulk's bands, and with walls that are assumed to scatter every electron diffusely. Grain boundaries, liners, surface states and confinement are left out, so the narrowest widths only show that model's limit. It's solved in the relaxation-time approximation, in which each state takes the transport time of the nearest patch of the Fermi surface in the bulk's full Boltzmann solution for scattering by phonons. A mean is over 192 evenly spread orientations, as for long grains in series. This model passed its lab check on elemental metals' films. With diffuse faces the main method differed from 16 measured rises in resistivity of thin single-crystal films, of 6 elemental metals and nearly all from one laboratory, by 39% on average (12 too low), where our limit for passing is 50%, and gave about half of the one magnet's. It differed from 12 less certain values by a factor of 1.5 on average. An earlier study of this model missed a stricter limit on more films. Lines are unchecked. No compound has a firm check."], "members": [{"member": "CaNi2Ge2 (space group I4/mmm)", "r²SCAN": 28.0, "PBEsol": 26.8, "RPBE": 30.2}, {"member": "CaCu2Ge2 (space group I4/mmm)", "r²SCAN": 22.8, "PBEsol": 22.6, "RPBE": 25.0}, {"member": "CaRh2Ge2 (space group I4/mmm)", "r²SCAN": 33.0, "PBEsol": 32.9, "RPBE": 34.8, "r²SCAN with spin–orbit coupling": 33.1}, {"member": "CaAg2Ge2 (space group I4/mmm)", "r²SCAN": 28.2, "PBEsol": 26.7, "RPBE": 31.6, "r²SCAN with spin–orbit coupling": 28.2}], "agreement": {"margin": 0.2, "all methods": {"on_each_member's_sign": {"agree": 4, "disagree": 0}, "on_each_pair's_order": {"agree": 5, "disagree": 0, "too_close_to_tell": 1}}, "PBEsol against r²SCAN": {"on_each_member's_sign": {"agree": 4, "disagree": 0}, "on_each_pair's_order": {"agree": 5, "disagree": 0, "too_close_to_tell": 1}, "mean_difference": -0.75, "mean_absolute_difference_as_percent_of_the_mean_size": 2.7, "mean_absolute_difference_in_changes_between_members_as_percent_of_their_mean_size": 16.9}, "RPBE against r²SCAN": {"on_each_member's_sign": {"agree": 4, "disagree": 0}, "on_each_pair's_order": {"agree": 5, "disagree": 0, "too_close_to_tell": 1}, "mean_difference": 2.4, "mean_absolute_difference_as_percent_of_the_mean_size": 8.6, "mean_absolute_difference_in_changes_between_members_as_percent_of_their_mean_size": 15.6}, "r²SCAN with spin–orbit coupling against r²SCAN": {"on_each_member's_sign": {"agree": 2, "disagree": 0}, "on_each_pair's_order": {"agree": 1, "disagree": 0}, "mean_difference": 0.05, "mean_absolute_difference_as_percent_of_the_mean_size": 0.2, "mean_absolute_difference_in_changes_between_members_as_percent_of_their_mean_size": 2.1}}}]}